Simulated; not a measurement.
{"formula": "TlNiInF6", "space_group": "P312", "property": "magnetic ordering temperature, exchange couplings and magnons", "method": {"name": "r²SCAN+U (U = 2.4 eV on Ni) fit to collinear orders' energies, with a classical Monte Carlo", "program": "The DFT code and UppASD 6.0.2", "known_error": "On oxides and fluorides with a U it was mostly too low, and came within a quarter of the measured ordering temperature for 7 of 9 in our first test but only 1 of 11 in a second, where it gave 0.1 to 2 times the measured one, and it was far too high for a ferromagnetic iodide."}, "notes": ["These values belong to the calculated collinear order, which may well not be the real one, and another order would have others.", "The couplings are from the energies of collinear orders, with the relaxed crystal held. 14 runs were made, in cells of up to 36 atoms. The k-meshes have 16 to 48 points.", "The model leaves out anisotropy, which can hold a collinear order against a small gain.", "The Curie–Weiss temperature is much rougher than an ordering temperature, and can have the wrong sign where couplings compete.", "A coupling's neighbours are the number of such pairs that an atom of its first site has, on average.", "With the same couplings, quantum spins S would have mean-field and Curie–Weiss temperatures (S + 1)/S times as large as these classical ones.", "With a U the couplings and magnons may still be too strong. Classical spins order too low, which can hide that in the temperature.", "The values leave out spin–orbit coupling.", "The remaining notes are on the crystal's structure and ground state.", "In our tests on five chlorides and bromides, the gap in r²SCAN with a U was up to 1.5 eV too narrow. We have tested no fluoride, whose gap may be several eV too narrow.", "r²SCAN+U can choose the wrong magnetic order, or give one to a crystal that really has none."], "caution": "Some of these results are doubtful; see the notes after them.", "values": {"curie_temperature_K": null, "mean_field_temperature_K": null, "curie_weiss_temperature_K": -0.99, "model_keeps_the_order": false, "magnon_bandwidth_meV": null, "mean_spins_with_what_they_induce_μB": {"Ni": 2.0}, "chief_couplings": [{"pair": "Ni–Ni", "distance_Å": 5.48, "neighbours": 6, "J_meV": -0.03}, {"pair": "Ni–Ni", "distance_Å": 5.99, "neighbours": 2, "J_meV": -0.02}, {"pair": "Ni–Ni", "distance_Å": 8.12, "neighbours": 12, "J_meV": 0.0}]}, "structure": {"cell": {"a": 5.483, "c": 5.988}, "sites": [["Tl", "1a", 0, 0, 0], ["Ni", "1d", "1/3", "2/3", 0.5], ["In", "1f", "2/3", "1/3", 0.5], ["F", "6l", 0.0097, 0.3803, 0.6863]], "relaxed_in": "r²SCAN+U (U = 2.4 eV on Ni)", "starting_structure": "a calculated one from the Alexandria database"}, "ground_state": {"method": "r²SCAN+U", "program": "dft", "energy_above_hull_meV_per_atom": 33, "magnetic_order": "ferromagnetic", "kind_of_order_is_decided_in_this_method": false}, "notes_on_the_results": {"notes": ["They are fitted to E = −Σ J e·e over pairs of unit vectors, so a positive J favours parallel spins. There are 4 couplings, out to 8.1 Å, which take in those of longer bonds. The fit misses the energies by 0.00 meV per spin, where those energies span 0.18 meV per spin. One of the orders lies 0.18 meV per spin below the calculated order.", "All of one atom's couplings add up to: Ni −0.26 meV.", "Cooled in UppASD, the model ends in a spiral with a period of about 7.2 Å, 0.20 meV per spin below this order. In that state the Ni–Ni pairs at 5.48 Å that are parallel in this order have a mean cosine of −0.50, and the Ni–Ni pairs at 5.99 Å that are parallel in this order have a mean cosine of −0.81.", "In a classical Monte Carlo (UppASD) the cooled state orders at 0.33 K, against 0.57 K in mean field. Since that state isn't the collinear order that was calculated, neither of its temperatures is given as a value.", "The remaining notes are on the crystal's structure and ground state.", "The magnetic order is undecided, since the lowest states are too close to rank with confidence.", "The gap depends on the order: in r²SCAN+U and on the same k-points, another state, with opposed spins and no net moment, has a gap that is 0.13 eV wider."]}, "run_times": {"this_property": ["r²SCAN+U single point, 6 runs (18 atoms, spin-polarised): from 12 s (48 k-points) to 19 s (36 k-points) on 4 vCPUs (AMD EPYC), summing to 98 s.", "r²SCAN+U single point, 8 runs (36 atoms, spin-polarised): from 7 s (16 k-points) to 37 s (18 k-points) on 16 vCPUs, summing to 2.9 min.", "UppASD, classical Heisenberg Monte Carlo temperature scan with the model's ground state (1 spin and 10 couplings per cell, supercells of some thousands of spins): 28 s on 16 vCPUs (AMD EPYC).", "Together these used 61 vCPU-minutes."]}}